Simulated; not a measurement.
{"formula": "Pd3Cu2Au3", "space_group": "Pmmm", "property": "optical response and colour of a metal", "method": {"name": "r²SCAN", "program": "dft", "known_error": "In our tests on 21 metals, its reflectance near 633 nm missed the measured one by 4 percentage points in the median, but by 19 to 28 in copper, TiN and AuAl₂, and in an earlier test by 38 in VN."}, "notes": ["The spectrum is that of independent particles, without local fields or spin–orbit coupling. The free electrons' damping isn't calculated, but taken as 0.1 eV. The transitions between bands are smeared by 0.1 eV, and their lifetimes, which would smooth peaks and dips, are left out.", "A reflectance is a flat surface's at normal incidence, and the colour is that of its mirror reflection in daylight. They and ε are means over polarisations. The film is free-standing and has that mean ε, and the sunlight is AM1.5G. The sphere is far smaller than the wavelength, and a value for a range is a mean over photon energy.", "r²SCAN puts the filled d bands of Cu and Au too high, so any transitions from them begin too low, in a true metal by some tenths of an eV.", "The lowest plasmon is taken as the first energy at which ε₁ rises through zero with an ε₂ under 2, or under 5 if that zero is sharp."], "values": {"unscreened_plasma_energy_of_free_electrons_eV": 6.21, "least_unscreened_plasma_energy_over_polarisations_eV": 5.94, "polarisation_of_plasmon_and_onset": "none, as they are those of the mean ε", "lowest_plasmon_eV": null, "interband_onset_eV": null, "reflectance_percent": {"450 nm": 51, "550 nm": 58, "633 nm": 62, "650 nm": 63}, "permittivity_at_633_nm": {"ε1": -8.1, "ε2": 16}, "interband_ε2": {"0.5 eV": 38, "0.75 eV": 26, "1 eV": 21, "1.25 eV": 21, "1.5 eV": 20, "2 eV": 15, "3 eV": 11, "5 eV": 4.9}, "plasmonic_quality_−ε1/ε2_at_633_nm": 0.5, "colour_CIELAB": {"L*": 81, "a*": 1, "b*": 6, "C*": 6}, "sunlight_absorbed_by_an_opaque_piece_percent": 34, "daylight_through_a_10_nm_film_percent": 30, "width_of_hyperbolic_range_eV": 0.0, "absorption_of_a_small_sphere_in_water_um2_per_um3": {"400 to 700 nm": 20, "700 to 1350 nm": 5.3}, "mean_interband_ε2_from_800_to_2500_nm": 24}, "structure": {"cell": {"a": 3.922, "b": 3.941, "c": 7.827}, "sites": [["Pd", "1a", 0, 0, 0], ["Pd", "1c", 0, 0, 0.5], ["Pd", "1f", 0.5, 0.5, 0], ["Cu", "2r", 0, 0.5, 0.2446], ["Au", "1h", 0.5, 0.5, 0.5], ["Au", "2s", 0.5, 0, 0.2463]], "relaxed_in": "r²SCAN", "starting_structure": "a calculated one from the Alexandria database"}, "ground_state": {"method": "r²SCAN", "program": "dft", "energy_above_hull_meV_per_atom": 35, "magnetic_order": "none"}, "notes_on_the_results": {"notes": ["The free electrons' plasma energy is 6.21 eV (5.9 along a, 6.2 along b and 6.5 along c). The mean ε₁ first rises through zero at 6.48 eV, but with an ε₂ of 3.8 that is too damped to count as a plasmon. With such a loss a zero counts only if its width is under a fifth of its energy, and this one's width is more than that energy. The mean ε has no plasmon up to 24 eV.", "The mean ε₂ of the transitions between bands is already over 1 at 0.3 eV, the lowest energy that is looked at, so no onset is given.", "At 633 nm, depending on the polarisation, it reflects 61% along a, 63% along b and 62% along c, a contrast of 2 points.", "The absorption of a small sphere of it in water has no strong, clear peak between 0.5 and 5 eV, but rises to 89 μm² per μm³ by 5 eV. The sphere's plasmon needs ε₁ near −3.5 and a small ε₂.", "From 6.25 eV to 6.94 eV, ε₁ is negative for one polarisation and positive for another. But to count as hyperbolic it has to be larger in size than ε₂ in both, and no such range is 0.05 eV wide. Within that stretch it comes nearest at 6.42 eV, where ε is 0.19 + 3.8i along a, −0.12 + 3.9i along b and −0.19 + 3.8i along c.", "The remaining notes are on the crystal's structure and ground state.", "The crystal lies 35 meV per atom above another structure of this formula, one from OQMD in space group Immm."]}, "run_times": {"this_property": ["r²SCAN single point with independent-particle optics (8 atoms, 486 k-points, 129 bands, k·p interpolation between the k-points): 3.6 min on 4 vCPUs (Intel Xeon)."]}}